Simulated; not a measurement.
{"property": "how strain changes a hop's barrier", "host": "4H-SiC", "formula": "SiC", "defect": "an interstitial B", "symbol": "B_i", "method": "Plane-wave PAW DFT, in a supercell of 160 sites with one k-point away from Γ, Gaussian smearing of 0.01 eV and no symmetry, at 0 K and without vibrations, dispersion or spin–orbit coupling. The starts are the lowest form and the highest saddle of the lowest path for long-range travel that a search with elastic bands had found in r²SCAN, without strain and with an older build. r²SCAN relaxed the atoms to 0.005 eV/Å without strain, and to 0.01 at each strain of the series. The saddle, to twice those forces, came from a minimum-mode search that tested its curvature and order once but not its ends, and was mostly followed by relaxations across that mode and our own Newton steps along it. HSE06 and PBEsol each moved the atoms again, without strain. Each method has its own lattice and elastic constants, and its cutoff's middle is 450 eV in r²SCAN, 390 eV in HSE06 and 390 eV in PBEsol. Each relaxed cell was searched for lower electronic states. A strained one starts from the unstrained structure and magnetic order, so another form may come lower under strain. Dipoles come from the stress less the perfect supercell's, averaged over the defect's own symmetry. Charged formation energies have Kumagai and Oba's correction, with r²SCAN's static permittivity and its slope in the strain. Their dipoles take the band edge's own slope, in place of the program's estimated offset. A barrier is a plain difference of energies.", "known_error": "This kind missed its check against measurements. The main methods missed five measured migration volumes, all small, by 93% of their mean size on average. Only one was in a host with a gap, germanium, where r²SCAN has the right sign but over twice the size. No saddle's anisotropy was checked. A migration volume can depend on the supercell's size, mostly in oxides and Ge. In r²SCAN a larger supercell changed 13 of 77 migration volumes by over 10% and 0.5 Å³, with a median of 19% among those. Ten of them were among the 32 in oxides, and two among the five in Ge.", "definitions": "Strain and stress are positive in tension. The conventional cell's a lies along x and its b in the plane of x and y, and tensors are listed as xx, yy, zz, yz, xz and xy. The elastic dipole is minus the formation energy's slope in the strain, with the atoms' chemical potentials fixed. The relaxation volume is that energy's slope in the pressure, where 1 Å³ is 6.24 meV/GPa. It's the crystal's change of volume at a fixed number of sites. An atom's listed neighbours are only its nearest, and may leave out bonds that are over about a tenth longer. A charged defect's values depend on where its electrons go, and have the Fermi level tied to the valence band's top unless they name the conduction band. Where a strain splits either edge, dipoles and slopes take its mean. The barrier is the saddle's energy over the lowest form's, which needn't lie beside it, and leaves out the defect's formation. The migration dipole is the saddle's less the mean over the lowest form's orientations, and a positive migration volume means that pressure raises the barrier. Under biaxial strain the crystal is a film on the named plane with a free face, and under uniaxial stress a bar along the named direction with free sides, both by linear elasticity. Slopes are for the printed orientation under each equivalent plane or direction. The series takes at each sign the one that lowers the energy most, as if the defect could turn, and does so for the form and the saddle separately, so it gives the easiest copy of this hop, which needn't be enough for long-range travel. The barrier's slopes hold only while a strain splits the lowest form's orientations by less than kT.", "notes": ["This charge needn't be the stable one at a given Fermi level.", "Without strain, one such path runs only within one plane, or any equivalent one, and the search found none as low that spreads further."], "host_crystal": {"space_group": "P6_3mc", "a_b_c_Å": {"r²SCAN": [3.078, 3.078, 10.077], "HSE06": [3.073, 3.073, 10.056], "PBEsol": [3.078, 3.078, 10.075]}, "volume_per_atom_Å3": {"r²SCAN": 10.33, "HSE06": 10.28, "PBEsol": 10.33}, "bulk_modulus_GPa": {"r²SCAN": 227, "HSE06": 233, "PBEsol": 222}, "elastic_constants_in_r²SCAN_GPa": {"C11": 524, "C12": 108, "C13": 51, "C33": 573, "C44": 172, "C66": 208}, "band_gap_eV": {"r²SCAN": 2.61, "HSE06": 3.15, "PBEsol": 2.12}, "gap_under_pressure_meV_per_GPa": {"r²SCAN": 2.2, "HSE06": 2.4, "PBEsol": 1.1}}, "lowest_form": {"charge": 1, "net_spin_μB": 0, "structure_in_r²SCAN": {"point_group_within_0.1_Å": "3m", "in_words": "One B lies between the sites, with 3 C at 1.74 Å.", "nearest_atoms_Å": ["B 0.00 0.00 0.00", "C -1.46 0.85 0.43", "C 0.00 -1.68 0.43", "C 1.46 0.85 0.43"]}, "Bader_charges_and_volumes_in_r²SCAN": "B +0.73 e and 5.3 Å³; the perfect host's C -2.89 e and 16.4 Å³; the perfect host's Si +2.89 e and 4.2 Å³", "elastic_dipole_eV": {"r²SCAN": [1.1, 1.1, 9.6, 0.0, 0.0, 0.0], "HSE06": [0.5, 0.5, 9.4, 0.0, 0.0, 0.0], "PBEsol": [1.1, 1.1, 9.2, 0.0, 0.0, 0.0]}, "relaxation_volume_Å3": {"r²SCAN": 2.8, "HSE06": 2.4, "PBEsol": 2.7}, "relaxation_volume_with_the_Fermi_level_at_the_conduction_band_Å3": {"r²SCAN": 3.2, "HSE06": 2.8, "PBEsol": 2.9}}, "saddle": {"charge": 1, "net_spin_μB": 0, "structure_in_r²SCAN": {"point_group_within_0.1_Å": "m", "in_words": "One B lies between the sites, with 1 C at 1.38 Å and 1 Si at 1.87 Å. The host's other largest moves are C by 0.46 Å and Si by 0.41 Å.", "nearest_atoms_Å": ["B 0.00 0.00 0.00", "C 0.00 -0.92 1.02", "Si 0.00 -0.72 -1.73"]}, "Bader_charges_and_volumes_in_r²SCAN": "B +0.44 e and 7.1 Å³", "elastic_dipole_eV": {"r²SCAN": [11.7, 5.4, 27.2, -5.1, 0.0, 0.0], "HSE06": [11.7, 5.7, 28.7, -5.3, 0.0, 0.0], "PBEsol": [11.3, 7.3, 29.0, -5.0, 0.0, 0.0]}, "relaxation_volume_Å3": {"r²SCAN": 10.5, "HSE06": 10.6, "PBEsol": 11.5}, "relaxation_volume_with_the_Fermi_level_at_the_conduction_band_Å3": {"r²SCAN": 10.9, "HSE06": 11.0, "PBEsol": 11.7}}, "hop": {"largest_moves_between_its_ends": "B by (0.0, -1.8, -0.2) Å", "barrier_eV": {"r²SCAN": 0.99, "HSE06": 1.12, "PBEsol": 1.25}, "migration_dipole_eV": {"r²SCAN": [10.7, 4.3, 17.6, -5.1, 0.0, 0.0], "HSE06": [11.2, 5.3, 19.3, -5.3, 0.0, 0.0], "PBEsol": [10.2, 6.3, 19.9, -5.0, 0.0, 0.0]}, "migration_volume_Å3": {"r²SCAN": 7.7, "HSE06": 8.2, "PBEsol": 8.8}, "slopes_of_the_barrier": {"meV_per_%_of_biaxial_strain": {"(0 0 1)": {"r²SCAN": -118, "HSE06": -127, "PBEsol": -122}}, "meV_per_%_of_strain_under_uniaxial_stress": {"[1 0 0]": {"r²SCAN": -86, "HSE06": -86, "PBEsol": -72}, "[1 1 0], [0 1 0]": {"r²SCAN": -28, "HSE06": -32, "PBEsol": -36}}}, "classical_rates_with_an_assumed_prefactor_of_1e13_per_s": {"at_400_°C": {"log10_of_hops_per_s": {"r²SCAN": 5.6, "HSE06": 4.6, "PBEsol": 3.6}, "factor_at_1_GPa_of_pressure": {"r²SCAN": 0.44, "HSE06": 0.41, "PBEsol": 0.39}, "range_of_the_methods_in_decades": 2.0}, "at_1000_°C": {"log10_of_hops_per_s": {"r²SCAN": 9.1, "HSE06": 8.6, "PBEsol": 8.0}, "factor_at_1_GPa_of_pressure": {"r²SCAN": 0.65, "HSE06": 0.63, "PBEsol": 0.61}, "range_of_the_methods_in_decades": 1.0}}}, "agreement_of_the_methods": "Each of the defect's volumes and slopes has 3 methods. Of the 8 that aren't close to zero, they agree on every sign, and their range is a median 12% of the largest size.", "series_in_r²SCAN": {"hydrostatic_pressure": {"volume_change_%": [-1.5, 0.0, 1.5], "pressure_GPa": [3.51, 0.0, -3.3], "lowest_form": {"mean_distance_from_B_to_its_3_nearest_C_Å": [1.732, 1.74, 1.748]}, "saddle": {"mean_distance_from_B_to_its_1_nearest_C_Å": [1.353, 1.375, 1.41]}, "barrier_eV": [1.169, 0.992, 0.844]}, "biaxial_strain_on_(0 0 1)": {"strain_%": [-2.0, -1.0, 0.0, 1.0, 2.0], "stress_GPa": [-13.58, -6.51, 0.0, 5.98, 11.45], "volume_change_per_unit_strain": 1.82, "lowest_form": {"mean_distance_from_B_to_its_3_nearest_C_Å": [1.711, 1.726, 1.74, 1.753, 1.766]}, "saddle": {"mean_distance_from_B_to_its_1_nearest_C_Å": [1.357, 1.362, 1.375, 1.39, 1.404]}, "barrier_eV": [1.248, 1.115, 0.992, 0.879, 0.768]}, "uniaxial_stress_along_[1 0 0]_unless_another_is_named": {"strain_%": [-1.0, 0.0, 1.0], "stress_GPa": [-5.12, 0.0, 4.86], "volume_change_per_unit_strain": 0.73, "lowest_form": {"mean_distance_from_B_to_its_3_nearest_C_Å": [1.734, 1.74, 1.745]}, "saddle": {"direction": ["[1 1 0]", null, "[1 0 0]"], "mean_distance_from_B_to_its_1_nearest_C_Å": [1.365, 1.375, 1.374]}, "barrier_eV": [1.022, 0.992, 0.907]}}, "run_times": ["r²SCAN relaxation and search for lower states of the perfect supercell, in the DFT code (160 atoms): 68 s on 8 vCPUs (AMD EPYC).", "r²SCAN relaxation and search for lower states, in the DFT code (161 atoms): 65 s on 8 vCPUs (AMD EPYC).", "r²SCAN relaxations and searches for lower states under strain of the perfect supercell, in the DFT code, 4 runs (160 atoms): 89 to 167 s each on 8 vCPUs (AMD EPYC).", "r²SCAN relaxations and searches for lower states under strain, in the DFT code (161 atoms): 500 s on 8 vCPUs (AMD EPYC).", "r²SCAN saddle search and search for lower states, in the DFT code (161 atoms): 278 s on 8 vCPUs (AMD EPYC).", "r²SCAN saddle searches and searches for lower states under strain, in the DFT code (161 atoms): 1,375 s on 8 vCPUs (AMD EPYC).", "HSE06 relaxation and search for lower states of the perfect supercell, in the DFT code (160 atoms): 23 s on one H100.", "HSE06 relaxation and search for lower states, in the DFT code (161 atoms): 30 s on one H200.", "HSE06 saddle search and search for lower states, in the DFT code (161 atoms): 24 s on one H200.", "PBEsol relaxation and search for lower states of the perfect supercell, in the DFT code (160 atoms): 33 s on 8 vCPUs (AMD EPYC).", "PBEsol relaxation and search for lower states, in the DFT code (161 atoms): 31 s on 8 vCPUs (AMD EPYC).", "PBEsol saddle search and search for lower states, in the DFT code (161 atoms): 117 s on 8 vCPUs (AMD EPYC)."]}